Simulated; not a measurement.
{"formula": "Ta6RuRh", "space_group": "I4/mmm", "property": "orbital make-up of the electronic states", "method": {"name": "r²SCAN, with Löwdin's projections of the states", "program": "our DFT code", "known_error": "In our tests on 61 crystals, our DFT code and VASP agreed within 0.05 eV on a centre and 1 point on a share nine times in ten, but another choice of orbitals often changes a share by 10 to 60% of itself, and typically moves a centre by 0.1 eV, or by 0.3 for an early metal's d and 0.7 for a metal's p."}, "notes": ["Our DFT code projects the states on free atoms' orbitals, made orthogonal by Löwdin's method, and our own script averages over energy, so counts and shares are approximate.", "A shell's centre is the mean energy of the middle 80% of its filled states, over all its element's atoms, and its marks are the means around their 10% and 90% points. Its count includes its share of the bonds, so a formally empty shell has one too.", "Energies are from the Fermi level, and states are counted down to −12 eV, or −17 for Ta 5d. A shell may have gaps between its marks, so its centre is a mean and needn't be a level. Weight in a distant band can pull a mark far out, and the centre too.", "Densities of states are of both spins, and are converged to about 5%, except beside narrow peaks and in dips. Those at the Fermi level are averaged over about 0.1 eV, so beside a steep edge they take in its tail.", "The rest of the states lies in shells that aren't named, such as most elements' outer s, or in no orbital, as between the atoms. Most metals' empty p shells aren't projected on, so their neighbours' counts and shares take in part of that weight.", "These states are calculated without spin–orbit coupling, which would split Ta 5d."], "values": {"filled_shells": {"Ta 5d": {"electrons_per_atom": 3.9, "centre_eV": -2.53, "lower_mark_eV": -4.8, "upper_mark_eV": -0.8}, "Ru 4d": {"electrons_per_atom": 7.3, "centre_eV": -3.2, "lower_mark_eV": -4.9, "upper_mark_eV": -1.4}, "Rh 4d": {"electrons_per_atom": 8.2, "centre_eV": -3.66, "lower_mark_eV": -5.1, "upper_mark_eV": -1.5}}, "states_at_the_fermi_level_per_eV_per_atom": 0.54, "mean_states_per_eV_per_atom_in_ranges_from_the_fermi_level": {"−1.5 to 0 eV": 0.81, "−0.3 to 0 eV": 0.46, "0 to 0.3 eV": 0.77, "0 to 1.5 eV": 0.9}, "shares_at_the_fermi_level_percent": {"Ta 5d": 62, "Rh 4d": 15, "Ru 4d": 10, "the rest": 13}, "states_at_the_fermi_level_per_eV_per_atom_of_its_element": {"Ta 5d": 0.44, "Ru 4d": 0.42, "Rh 4d": 0.64}}, "structure": {"cell": {"a": 4.554, "c": 12.989}, "sites": [["Ta", "4e", 0, 0, 0.2498], ["Ta", "8g", 0, 0.5, 0.1222], ["Ru", "2a", 0, 0, 0], ["Rh", "2b", 0, 0, 0.5]], "relaxed_in": "r²SCAN", "starting_structure": "a calculated one from the Alexandria database"}, "ground_state": {"method": "r²SCAN", "program": "our DFT code", "energy_above_hull_meV_per_atom": 43, "magnetic_order": "none"}, "notes_on_the_results": {"notes": ["Within 1.5 eV of the Fermi level the density of states, per eV and atom and averaged over about 0.1 eV, is highest (1.31) at −1.25 eV. Within 1.5 eV of the Fermi level it is lowest (0.45) at −0.20 eV."]}, "run_times": {"this_property": ["Our DFT code, r²SCAN single point with density of states (8 atoms, 8×8×8 k-mesh, 15×15×15 k-mesh for the density of states): 16 s on 16 vCPUs (AMD EPYC)."]}}